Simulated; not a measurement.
{"formula": "VFeCoNi", "space_group": "Pmmm", "property": "magnetocrystalline anisotropy and orbital moments", "method": {"name": "r²SCAN with spin–orbit coupling, in the projected form, by second variation, summed by tetrahedra", "program": "dft", "known_error": "On 20 ferromagnetic metals in our tests, given their measured structures and orders, it had the measured easy direction for 16 and the anisotropy constant within a factor of two for 10, but another order can reverse its sign. r²SCAN has no unique form for spins that can tilt. On 60 random magnets with small cells, in the DFT code but with smearing, older PAW data and coarser k-meshes, the spin–orbit part in its multicollinear form, which we trust less, differed from the projected form's by a median of 21%, and had the other sign for 6. In the projected form, second variation came within 10% of self-consistent runs for 56 of the 58 of those that had both."}, "notes": ["In the calculated order, spins are opposed in all of the Co–V pairs at 2.52 Å and in all of the Fe–V pairs at 2.53 Å. The real crystal's pattern can be another.", "The anisotropy field is 2K/M, the magnetic hardness is √(K/μ₀M²), and the bound on the energy product is for a coercivity as large as that field.", "The anisotropy is for 0 K, and includes the dipolar energy. We haven't tested the orbital moments against measurements.", "The remaining notes are on the crystal's structure and ground state.", "r²SCAN puts the magnetic metals Cr, Fe and Co too low in energy beside many of their compounds, so one that has been made can seem unstable, most of all where that element is among its competing phases.", "r²SCAN can give a metal moments that are too large, or that the real one lacks, and can choose the wrong order."], "structure": {"cell": {"a": 3.584, "b": 3.532, "c": 3.57}, "sites": [["V", "1a", 0, 0, 0], ["Fe", "1d", 0.5, 0, 0.5], ["Co", "1f", 0.5, 0.5, 0], ["Ni", "1g", 0, 0.5, 0.5]], "relaxed_in": "r²SCAN", "starting_structure": "a calculated one from the Alexandria database"}, "values": {"anisotropy_constant_MJ_per_m3": 0.27, "anisotropy_energy_meV_per_magnetic_atom": 0.026, "easy_axis": "a", "hard_axis": "c", "direction_is_clear_of_the_k_point_error": true, "anisotropy_field_T": 1.4, "magnetic_hardness_parameter": 1.22, "bound_on_the_energy_product_kJ_per_m3": 46, "spin_magnetisation_T": 0.48, "orbital_moments_μB": {"spins along a": {"V": -0.009, "Fe": 0.046, "Co": 0.054, "Ni": 0.004}, "spins along b": {"V": -0.018, "Fe": 0.048, "Co": 0.052, "Ni": 0.001}}}, "ground_state": {"method": "r²SCAN", "program": "dft", "energy_above_hull_meV_per_atom": 83, "magnetic_order": "ferrimagnetic"}, "notes_on_the_results": {"notes": ["Spin–orbit coupling is added to the collinear state by second variation. In r²SCAN the spin moments within atomic spheres are V −1.50, Fe 2.53, Co 1.25, Ni 0.04 μB. The magnetic atoms are taken to be those of V, Fe and Co.", "The easiest direction is a. Spins along b cost 0.0256 meV per magnetic atom more, and along c, the hardest, 0.0501. The barrier between the first two is K = 0.272 MJ/m³, to within about 0.012 from the k-points and how they are summed.", "In meV per magnetic atom, the energy along b less that along a is made of +0.064 from spin–orbit coupling in second variation with smearing, −0.001 from removing the smearing and −0.038 from the dipolar fields between the atoms (without a sample's shape). Half the change in each element's spin–orbit energy is V +0.003, Fe +0.011, Co +0.025, Ni +0.023. That splits what two elements cause together equally between them, and would add up to the first part if second order were exact.", "Orbital moments are means over a site's atoms, projected on orthogonalised (Löwdin) atomic orbitals, in second variation, and positive where parallel to the atom's spin.", "The dipolar part is summed over the spin density of the run without spin–orbit coupling. It leaves out each atom's field on itself, taking an atom to be all the points that lie nearest to it.", "In its projected form, r²SCAN sees the spin density only along the direction that is being tested, so a tilt of the spins away from that direction has no exchange field.", "The finest k-mesh has 6,912 points. The directions' energies are summed on it by tetrahedra, which have no smearing but converge more slowly with the k-mesh. The density, the spin and orbital moments and the elements' shares have a Gaussian smearing of 0.1 eV. The PAW data and the cutoff, of 561 eV, are the defaults of the DFT code."]}, "run_times": {"this_property": ["r²SCAN single point (4 atoms, 864 k-points, spin-polarised): 22 s on 4 vCPUs (Intel Xeon).", "NumPy and SciPy, dipolar sum over the spin density: 2 s on 4 vCPUs (Intel Xeon).", "r²SCAN single point with force-theorem magnetic anisotropy, continued from the converged state (4 atoms, 864 k-points, 6,912-point k-mesh for the non-self-consistent bands, spin-polarised): 2.8 min on 4 vCPUs (Intel Xeon).", "Together these used 13 vCPU-minutes."]}}